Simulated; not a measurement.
{"formula": "CaSnS2F", "space_group": "P4/nmm", "property": "one free layer's structure and bands, and the energy to peel it off the crystal", "method": {"name": "r²SCAN+rVV10", "program": "dft", "known_error": "In our tests its exfoliation energies lay within the wide scatter of measurements for three crystals and 35% under the one measurement for a fourth, and of gapless layers only graphene has been compared, whose work function it put 0.3 eV too low."}, "notes": ["The layer's values leave out spin–orbit coupling.", "The layer was relaxed with about 14 Å of vacuum between its images, keeping its symmetry, and wasn't tested for distortions or unstable vibrations. Its cell is converged to about 0.3% by its stress, with any steps made between relaxations in fixed cells.", "The space group and the ground state are the bulk crystal's, as are the sizes of the errors in the later notes, though their warnings about the method hold for the layer too."], "caution": "Some of these results are doubtful; see the notes after them.", "structure": {"free_layer": {"layer_group_in_its_standard_setting": "p4/nmm", "cell": {"a": 3.745, "b": 3.745, "gamma": 90.0}, "columns": ["element", "x", "y", "height_Å"], "atoms": [["Ca", 0.5, 0.5, -1.362], ["Ca", 0.0, 0.0, 1.362], ["Sn", 0.0, 0.0, -5.015], ["Sn", 0.5, 0.5, 5.015], ["S", 0.5, 0.5, -5.613], ["S", 0.0, 0.0, -2.619], ["S", 0.5, 0.5, 2.619], ["S", 0.0, 0.0, 5.613], ["F", 0.0, 0.5, 0.0], ["F", 0.5, 0.0, 0.0]], "relaxed_in": "r²SCAN+rVV10"}, "bulk_crystal": {"origin_choice": 2, "cell": {"a": 3.761, "c": 14.019}, "sites": [["Ca", "2c", 0.25, 0.25, 0.0967], ["Sn", "2c", 0.25, 0.25, 0.6426], ["S", "2c", 0.25, 0.25, 0.396], ["S", "2c", 0.25, 0.25, 0.814], ["F", "2a", 0.75, 0.25, 0]], "relaxed_in": "r²SCAN+rVV10", "starting_structure": "a calculated one from the Alexandria database"}}, "values": {"exfoliation_energy_meV_per_Å2": 27.2, "exfoliation_energy_meV_per_atom": 39, "layer_band_gap_eV": 0.0, "layer_states_at_fermi_level_per_eV_per_atom": 0.11, "layer_work_function_eV": 5.16, "layer_magnetic_order": "none", "layer_thickness_between_outermost_nuclei_Å": 11.23, "layer_strain_when_freed_percent": -0.4, "layer_spacing_in_the_crystal_Å": 14.02, "shortest_contact_between_layers_Å": 3.46}, "ground_state": {"method": "r²SCAN+rVV10", "program": "dft", "energy_above_hull_meV_per_atom": 45, "magnetic_order": "none"}, "notes_on_the_results": {"notes": ["The shortest contact between the crystal's layers is Sn–S, which may be partly a chemical bond, unlike those in the van der Waals crystals of our tests."]}, "run_times": {"this_property": ["r²SCAN+rVV10 single point, 6 runs (10 atoms, 1,125 k-points): 10 to 29 s each on 16 vCPUs (AMD EPYC), summing to 1.9 min.", "r²SCAN+rVV10 single point, 2 runs (10 atoms, 225 k-points, cell with vacuum): 22 to 23 s each on 4 vCPUs (AMD EPYC).", "r²SCAN+rVV10 relaxation in a fixed cell, 3 runs (10 atoms, 225 k-points, cell with vacuum): from 9 s (4 steps) to 12 s (5 steps) on 16 vCPUs (AMD EPYC), summing to 33 s.", "r²SCAN+rVV10 single point with band energies (10 atoms, 225 k-points, bands at 96 k-points, cell with vacuum): 13 s on 16 vCPUs (AMD EPYC).", "Together these used 45 vCPU-minutes."]}}